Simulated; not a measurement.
{"formula": "Cs3AgMg2Cl8", "space_group": "P-3m1", "property": "Bader charges", "method": {"name": "r²SCAN+rVV10, with Bader's analysis of the density", "program": "our DFT code", "known_error": "In our tests on over 100 crystals, our DFT code's and VASP's mean charges of an element differed by 0.01 e in the median, and by about 0.3 e at most, in perchlorates, where our DFT code's match a calculation with all the electrons."}, "notes": ["A Bader charge is not an oxidation state: in a salt it's usually smaller, and in an alloy it also counts how the atoms share the space.", "Our own script averages the atoms' charges, and gives any maximum of the density on a bond between two like atoms of a non-metal or metalloid to those atoms.", "The remaining notes are on the crystal's structure and ground state.", "r²SCAN+rVV10 puts Cu's and Ag's filled d levels too high, so such a compound's gap is typically 1 to 2 eV too narrow, and can close."], "values": {"mean_charges_e": {"Cs": 0.88, "Ag": 0.65, "Mg": 1.71, "Cl": -0.84}, "mean_basin_volumes_Å3": {"Cs": 38.4, "Ag": 19.1, "Mg": 5.9, "Cl": 35.8}}, "structure": {"cell": {"a": 7.236, "c": 9.545}, "sites": [["Cs", "1a", 0, 0, 0], ["Cs", "2d", "1/3", "2/3", 0.3767], ["Ag", "1b", 0, 0, 0.5], ["Mg", "2d", "1/3", "2/3", 0.7918], ["Cl", "2d", "1/3", "2/3", 0.0306], ["Cl", "6i", 0.1648, 0.8352, 0.6864]], "relaxed_in": "r²SCAN+rVV10", "starting_structure": "a calculated one from the Alexandria database"}, "ground_state": {"method": "r²SCAN+rVV10", "program": "our DFT code", "energy_above_hull_meV_per_atom": 59, "magnetic_order": "none"}, "run_times": {"this_property": ["Our DFT code, r²SCAN+rVV10 single point with Bader charges (14 atoms, 100 k-points): 39 s on 4 vCPUs (Intel Xeon)."]}}